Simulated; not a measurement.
{"formula": "CoGeAsO6", "space_group": "C2/c", "property": "refractive index and optical absorption", "method": {"name": "r²SCAN+U by independent particles, moved to HSE06's gap, without excitons, local fields, phonons or spin–orbit coupling", "program": "dft", "known_error": "We have no test on magnets, and in our tests on 54 other crystals with direct gaps over 1.2 eV, it missed the refractive index measured below the gap by 3% on average."}, "notes": ["The onsets share the error of HSE06's gap. In our tests on 44 magnetic insulators of 3d metals, HSE06 missed the measured gap, mostly an edge of absorption, by 0.7 eV on average, and was usually too wide.", "Coordinates of k are in the reciprocal axes of the conventional cell.", "The remaining notes are on the crystal's structure and ground state.", "The crystal's structure is within 0.1 Å of space group P-31c.", "In our tests on oxides, the gap in r²SCAN with a U missed measured ones by 0.5 eV on average, and was about as often too wide as too narrow.", "r²SCAN+U can choose the wrong magnetic order, or give one to a crystal that really has none.", "With a U, an order of the d orbitals can distort a crystal far more than it really does."], "caution": "Some of these results are doubtful; see the notes after them.", "structure": {"cell": {"a": 4.775, "b": 8.328, "c": 8.666, "beta": 90.14}, "sites": [["Co", "4a", 0, 0, 0], ["Ge", "4e", 0, 0.3333, 0.25], ["As", "4e", 0, 0.6663, 0.25], ["O", "8f", 0.15, 0.4964, 0.8666], ["O", "8f", 0.1691, 0.1776, 0.8664], ["O", "8f", 0.1823, 0.1736, 0.3661]], "relaxed_in": "r²SCAN+U (U = 2.3 eV on Co)", "starting_structure": "a calculated one from the Alexandria database"}, "values": {"refractive_index_at_long_wavelengths": 2.25, "electronic_permittivity": 5.05, "refractive_index_at_589_nm": 2.56, "refractive_index_at_589_nm_by_polarisation": {"along b": 2.46, "at 18° from a": 2.5, "at 18° from c": 2.72}, "birefringence_at_long_wavelengths": 0.085, "birefringence_at_589_nm": 0.258, "abbe_number": null, "onset_of_direct_absorption_at_1_per_μm_eV": 2.34, "onset_above_band_gap_eV": 0.12, "onset_of_direct_absorption_at_10_per_μm_eV": 2.47, "direct_absorption_at_589_nm_per_μm": 0, "efficiency_of_an_ideal_solar_cell_0.5_μm_thick_by_direct_absorption_percent": 15.5}, "ground_state": {"method": "r²SCAN+U", "program": "dft", "energy_above_hull_meV_per_atom": 79, "magnetic_order": "antiferromagnetic", "kind_of_order_is_decided_in_this_method": false}, "notes_on_the_results": {"notes": ["Every transition is moved up by 1.24 eV, which makes the least direct gap 2.21 eV, as in HSE06. That is also its band gap.", "The transition across r²SCAN+U's least direct gap, at the zone-boundary point k = (0.5, 0.5, 0), is forbidden or nearly so: its Kane energy 2|p|²/m is under 0.01 eV. No transition at that point up to 3.0 eV higher has a mean Kane energy of 1 eV.", "Some polarisation reaches 1 per μm at 2.29 eV, and at 2.42 eV all of them do, a spread of 0.13 eV. The first polarisation lies at 19° from c and the last at 10° from a, 81° apart.", "Up to 9 eV, the mean ε₂, smoothed by 0.1 eV, has peaks of 4.3 at 2.6 eV, 3.9 at 3.0 eV, 3.4 at 4.5 eV and 2.7 at 5.7 eV.", "The mean index rises by 0.4397 from 656 to 486 nm, for an Abbe number of 3.6, which doesn't count, since the crystal absorbs at or near those wavelengths.", "Sunlight (AM1.5G) offers 10.4 mA/cm² above the band gap of 2.21 eV, of which a film 500 nm thick on a mirror, with no reflection at its front, absorbs 8.8. With only the radiative loss of a perfect absorber with that gap, a film's efficiency would be 15.5%. That is as uncertain as the absorption near the edge.", "The shift exceeds the gap that it corrects, so the strength of the absorption near the edge is uncertain. Where that absorption is strong, the index is uncertain too, even at long wavelengths. In a magnet one shift for all transitions is crude, and those within an ion's own shell, which colour many such crystals, are missing.", "The remaining notes are on the crystal's structure and ground state.", "The crystal's relaxation began in space group P-31c with 18 atoms in the primitive cell, and didn't keep that symmetry.", "Another structure of this formula, one from our own calculations in space group P4_2nm, lies 65 meV per atom below the crystal."]}, "run_times": {"this_property": ["HSE06 single point with band energies (18 atoms, 48 k-points, bands at 6 k-points, spin-polarised): 1.9 min on 16 vCPUs (AMD EPYC).", "r²SCAN+U single point with independent-particle optics (18 atoms, 256 k-points, 136 bands, k·p interpolation between the k-points, spin-polarised): 1.9 min on 16 vCPUs (AMD EPYC).", "r²SCAN+U single point with independent-particle optics (18 atoms, 256 k-points, 1 k-point for the optics, 33 empty bands, spin-polarised): 89 s on 16 vCPUs (AMD EPYC).", "Together these used 83 vCPU-minutes."]}}